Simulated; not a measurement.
{"formula": "Ba2LaZnSe5", "space_group": "Cmc2_1", "property": "magnetic ground state among collinear orders", "method": {"name": "r²SCAN+rVV10", "program": "dft", "known_error": "On insulators without a U in our tests, it told rightly whether a magnet has a net moment or is an antiferromagnet in 124 of 135, missed measured ordered moments by 0.4 μB on average, and gave an order to 9 of 22 that really have none. Its competing phases and elements may have used any of our builds. Put on one zero, their energies agreed within 0.13 meV per atom in nine of ten, but about one magnetic run in fifty ended in another state."}, "notes": ["The moments are spins alone, and a site's is that within a sphere whose radius is about 0.4 of its atom's shortest bond.", "A label such as Se2 counts that element's sites, in the structure's order.", "Where the moments lie on non-metals, the gap in r²SCAN+rVV10 can be far narrower than a hybrid functional's."], "caution": "Some of these results are doubtful; see the notes after them.", "structure": {"cell": {"a": 4.4, "b": 17.958, "c": 13.562}, "sites": [["Ba", "4a", 0, 0.1124, 0], ["Ba", "4a", 0, 0.1358, 0.3352], ["La", "4a", 0, 0.176, 0.6628], ["Zn", "4a", 0, 0.4659, 0.2734], ["Se", "4a", 0, 0.0107, 0.6883], ["Se", "4a", 0, 0.3175, 0.0094], ["Se", "4a", 0, 0.3292, 0.32], ["Se", "4a", 0, 0.336, 0.6626], ["Se", "4a", 0, 0.4797, 0.9392]], "relaxed_in": "r²SCAN+rVV10", "starting_structure": "a calculated one from the Alexandria database"}, "values": {"magnetic_order": "antiferromagnetic", "kind_of_order_is_decided_in_this_method": false, "net_moment_μB_per_formula_unit": 0.0, "site_moments_μB": {"Se2": [0.31, -0.31], "Se3": [0.04, -0.04], "Se5": [0.22, -0.22]}, "list_of_orders": [{"order": "the ground state's order (spins opposed in all of the Se2–Se2 pairs at 4.40 Å, half of the Se2–Se5 pairs at 6.52 Å and all of the Se5–Se5 pairs at 6.82 Å)", "energy_meV_per_magnetic_atom": -1.1}, {"order": "spins opposed in all of the Se2–Se2 pairs at 4.40 Å, half of the Se2–Se5 pairs at 6.52 Å and none of the Se5–Se5 pairs at 6.82 Å", "energy_meV_per_magnetic_atom": -1.0}, {"order": "spins opposed in none of the Se2–Se2 pairs at 4.40 Å, all of the Se2–Se5 pairs at 6.52 Å and none of the Se5–Se5 pairs at 6.82 Å", "energy_meV_per_magnetic_atom": -0.8}, {"order": "parallel spins", "energy_meV_per_magnetic_atom": 0}]}, "ground_state": {"method": "r²SCAN+rVV10", "program": "dft", "energy_above_hull_meV_per_atom": 102}, "notes_on_the_results": {"notes": ["By their coarse meshes of k-points, the list's energies can be several meV off.", "The magnetic order is undecided, since the lowest states are too close to rank with confidence. One of them has a net moment of 1.0 μB per formula unit, and the values are for another. Spins are parallel out to 3.06 Å, and opposed in all of the Se2–Se2 pairs at 4.40 Å and in all of the Se5–Se5 pairs at 4.40 Å. The spins form (112) layers 1.2 to 2.4 Å apart, two up and two down.", "This is the lowest state found from 14 collinear starts. The list's distances and energies, per magnetic atom, are from rougher runs with fewer k-points, on the structure relaxed from parallel spins. With the full k-points, and relaxed only where that promised a gain, this state lies 0.9 meV per magnetic atom below parallel spins. Relaxing this order promised next to no gain, so its structure is the one to which the parallel start relaxed. The gap depends on the order: in r²SCAN+rVV10 and on the same k-points, another state, with a net moment of 1.0 μB per formula unit, has a gap that is 0.22 eV narrower. The list leaves out further states, from −0.8 up. The atoms that count as magnetic here are 2/5 of the Se."]}}